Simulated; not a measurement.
{"material": "amorphous Al₆₆Mg₂₂Zr₁₂ oxide", "nominal_atomic_percent": {"Al": 26.94, "Mg": 8.98, "O": 59.18, "Zr": 4.9}, "how_its_cells_were_made": "The learned potential PET-MAD-S 1.6 cooled 6 melts of about 100 atoms (starting temperature 3100 to 3600 K) at 68 to 78 K/ps, with its pressure corrected to DFT's, to 45% of their starting temperature, and then to 300 K in a few ps. VASP, in r²SCAN+rVV10 without spin, then relaxed each glass's atoms and volume at 0 K. Springs kept the hot anions from pairing. So fast a quench leaves more disorder than a real glass has, and the composition may really crystallise or unmix.", "cell": "Number 4 of 6. One cell's values scatter about the glass's.", "atoms_in_the_cell": {"Al": 26, "Mg": 9, "O": 58, "Zr": 5}, "structure": {"method": "A learned potential's quench, last relaxed in r²SCAN+rVV10 by our DFT code.", "cubic_cell_side_angstrom": 10.333, "positions_angstrom": {"Al": [[3.8, 5.0, 4.2], [6.64, 8.66, 5.87], [0.97, 5.8, 3.08], [4.85, 0.49, 4.67], [7.32, 8.14, 8.76], [3.2, 4.86, 7.56], [5.11, 6.05, 9.29], [4.36, 7.14, 6.41], [6.99, 4.75, 3.26], [0.47, 3.65, 6.73], [8.09, 3.36, 6.13], [5.64, 3.13, 8.07], [7.3, 3.54, 0.85], [2.21, 2.94, 2.71], [4.99, 1.43, 2.0], [0.59, 8.5, 1.44], [0.14, 7.55, 8.98], [3.89, 3.32, 10.21], [2.05, 0.18, 2.86], [0.81, 0.58, 7.24], [3.09, 7.92, 3.64], [9.07, 5.5, 4.92], [9.31, 8.73, 6.24], [5.39, 6.51, 2.01], [7.33, 1.82, 3.73], [9.63, 2.28, 9.38]], "Mg": [[8.81, 5.22, 8.54], [3.13, 2.5, 5.91], [1.29, 6.71, 6.14], [9.9, 1.6, 1.79], [6.79, 5.67, 6.6], [5.05, 8.76, 0.84], [6.76, 0.79, 10.26], [9.97, 1.51, 4.8], [3.04, 9.6, 6.08]], "O": [[7.61, 3.17, 2.63], [8.27, 2.01, 0.16], [1.62, 4.9, 6.79], [5.98, 1.48, 8.54], [2.66, 4.39, 9.27], [6.86, 7.65, 1.79], [7.07, 3.86, 7.46], [9.58, 3.33, 7.96], [4.24, 0.93, 6.24], [5.53, 1.79, 3.67], [0.22, 7.96, 7.26], [5.27, 4.27, 9.42], [6.24, 9.81, 4.59], [8.55, 0.71, 3.04], [3.21, 1.3, 2.02], [2.68, 6.14, 3.4], [7.8, 8.88, 7.23], [7.97, 1.82, 5.36], [8.3, 8.42, 4.81], [3.98, 5.46, 5.85], [7.31, 4.52, 4.99], [0.06, 0.79, 8.79], [4.7, 6.8, 0.43], [5.61, 2.55, 0.81], [3.11, 3.39, 4.17], [8.7, 4.62, 0.16], [4.14, 3.39, 7.26], [3.31, 10.08, 4.15], [1.03, 1.61, 3.37], [0.56, 2.64, 0.23], [2.99, 3.81, 1.32], [0.86, 0.09, 1.36], [3.67, 9.64, 10.06], [0.84, 4.16, 2.48], [6.06, 0.02, 1.71], [6.72, 5.22, 1.42], [4.87, 8.89, 6.94], [0.45, 6.53, 1.52], [2.31, 10.17, 7.8], [3.92, 6.46, 8.04], [8.77, 7.56, 9.62], [1.24, 2.09, 6.42], [9.72, 3.74, 5.34], [9.22, 8.5, 1.93], [4.55, 7.96, 2.72], [0.26, 6.33, 4.57], [6.24, 9.32, 9.49], [1.71, 8.7, 2.83], [5.28, 5.29, 3.33], [5.96, 7.1, 5.65], [10.24, 10.21, 5.92], [2.88, 7.79, 5.49], [8.76, 5.89, 6.63], [3.36, 1.75, 9.46], [6.62, 6.53, 8.5], [0.37, 5.82, 9.18], [1.05, 8.58, 10.05], [8.49, 5.78, 3.21]], "Zr": [[8.51, 6.47, 1.25], [7.63, 9.16, 2.98], [4.57, 0.06, 8.37], [1.17, 4.62, 0.31], [1.94, 0.34, 9.96]]}}, "density": {"method": "The volume that VASP's r²SCAN+rVV10 gave after the learned potential's quench.", "known_error": "It was 4% from the measured density (root mean square) in 45 oxide glasses and dense films.", "g_per_cm3": 3.47}, "thermal_conductivity": {"method": "Calculated by the harmonic theory of Allen and Feldman, in r²SCAN+rVV10 without spin, by our plane-wave PAW DFT code. That relaxed the cell's atoms again at its volume, to 0.003 eV/Å, and found its force constants by perturbation theory, at 500 eV and Γ. They were interpolated to 4×4×4 wavevectors, with the long-ranged forces of the Born charges. A mode's diffusivity sums its couplings to the others by the heat flux, and we gave that sum's delta function a Gaussian's standard deviation of 1.4 meV, which is four spacings of the lower half of the modes. The modes have Bose–Einstein statistics, and the structure is frozen at every temperature. Anharmonicity, the long free paths of sound waves, any electrons' heat and a film's interfaces are left out.", "known_error": "It usually reads low, and it failed its check on films. For about 55 bulk oxide glasses at room temperature, it gave a median 0.8 of the measured value, and 0.65 to 1.1 for eight in ten. About a quarter of those were measured as diffusivities, which we multiplied by our own heat capacities. For 19 oxide and nitride films the median was 0.8 too, but that range was 0.5 to 1.6, and it predicted the changes between one laboratory's films no better than assuming none. In–Zn and In–Ga–Zn oxides read 0.45 to 0.75, and no oxide of Hf or Zr could be checked. Other temperatures are nearly unchecked, and the cold values can be much lower still, as Si₃N₄'s was at 100 K.", "at_300_k_w_per_m_k": 1.28, "along_x_y_and_z_at_300_k_w_per_m_k": [1.26, 1.34, 1.23], "by_temperature_w_per_m_k": {"100 K": 0.511, "150 K": 0.794, "200 K": 1.01, "250 K": 1.16, "300 K": 1.28, "400 K": 1.42, "500 K": 1.5, "600 K": 1.55}}, "dielectric_response": {"method": "Perturbation theory in r²SCAN+rVV10 by our DFT code, on a shifted 2×2×2 mesh, with the ions' part from the harmonic modes at Γ. One soft mode can dominate that part in a cell.", "known_error": "These weren't themselves checked against measurements. In 356 oxide cells both constants were a median 2% above those of a method in VASP, whose static constant erred by about 25% against measured oxides. That one was 1.6 to 1.8 times too high for five of nine films with much La or Zr, and only 0.4 to 0.6 of the four highest measured constants, those of Nb₂O₅, SrTa₂O₆, LaLuO₃ and a bismuth borate.", "electronic_dielectric_constant": 3.06, "static_dielectric_constant": 11.1, "mean_born_charges_e": {"Al": 2.74, "Mg": 2.04, "O": -1.93, "Zr": 4.5}}, "run_times": ["r²SCAN+rVV10 relaxation, perturbation theory with a field and Allen–Feldman sums in our DFT code (98 atoms): 350 s on 16 vCPUs (AMD EPYC)."]}